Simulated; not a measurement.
{"formula": "CsRbGeO2Se", "space_group": "C2/m", "property": "spin–orbit splittings at the band edges", "method": {"name": "r²SCAN with spin–orbit coupling", "program": "dft", "known_error": "In our tests on 11 semiconductors with no atom heavier than tellurium, r²SCAN's split-off energies were typically 5% under the measured ones (in Carrier and Wei, arXiv:cond-mat/0403409), while its gaps are usually too narrow, and its spin splittings have had only one test against measurement (Sakano et al., arXiv:1205.3005)."}, "notes": ["The bands, and so the gap, were made self-consistent with spin–orbit coupling, with no atom moved.", "The crystal has an inversion, which with time reversal keeps every level twofold, so no band's spins are split.", "Coordinates of k are in the reciprocal axes of the conventional cell.", "The remaining notes are on the crystal's structure and ground state.", "The gap in r²SCAN+rVV10 is typically 20 to 30% too narrow, by our tests."], "structure": {"cell": {"a": 13.163, "b": 6.822, "c": 8.582, "beta": 124.9}, "sites": [["Cs", "4i", 0.098, 0, 0.3095], ["Rb", "4i", 0.3666, 0, 0.2661], ["Ge", "4i", 0.392, 0, 0.8272], ["O", "4g", 0, 0.3148, 0], ["O", "4i", 0.3875, 0, 0.6235], ["Se", "4i", 0.2042, 0, 0.7881]], "relaxed_in": "r²SCAN+rVV10", "starting_structure": "a calculated one from the Open Quantum Materials Database"}, "values": {"r²SCAN_gap_without_the_coupling_eV": 3.21, "r²SCAN_gap_with_the_coupling_eV": 3.18, "valence_top_at": "zone-boundary point k = (1, 0, −0.5)", "conduction_bottom_at": "Γ", "valence_spin_splitting_meV": 0, "valence_spin_splitting_coefficient_α_eV_Å": 0, "conduction_spin_splitting_meV": 0, "conduction_spin_splitting_coefficient_α_eV_Å": 0}, "ground_state": {"method": "r²SCAN+rVV10", "program": "dft", "energy_above_hull_meV_per_atom": 49, "magnetic_order": "none"}, "notes_on_the_results": {"notes": ["Without the coupling, neither edge is a threefold level that lies clear of the other bands, so no split-off energy is given."]}, "run_times": {"this_property": ["r²SCAN single point, 2 runs (12 atoms): 9 s (36 k-points) and 27 s (135 k-points) on 4 vCPUs (Intel Xeon).", "r²SCAN single point with band energies (12 atoms, 36 k-points, bands at 76 k-points): 13 s on 16 vCPUs (Intel Xeon).", "r²SCAN single point with band energies, 2 runs (12 atoms, 36 k-points): 17 s (bands at 13 k-points) and 19 s (bands at 15 k-points) on 4 vCPUs (Intel Xeon).", "r²SCAN+SOC single point with band energies (12 atoms, 36 k-points, with a search for the band edges over many further k-points): 19 s on 16 vCPUs (Intel Xeon).", "Together these used 13 vCPU-minutes."]}}